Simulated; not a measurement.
{"formula": "TlMnTiCl6", "space_group": "Cc", "property": "effective masses", "method": {"name": "r²SCAN+U+rVV10 without spin–orbit coupling or phonons, as the bare bands' conductivity masses, averaged over each edge's carriers at 300 K", "program": "The DFT code and BoltzTraP2 26.3.1"}, "notes": ["A carrier's mass is the harmonic mean over directions.", "The distance to the next band is the least at one k-point, among the states within 0.1 eV of the edge.", "A density-of-states mass is that of one band with both spins which would hold as many carriers.", "The moments are held in their order, which a real crystal may have lost at 300 K. Another order, even of nearly the same energy, can halve or double a heavy mass.", "Values are capped at 50 mₑ. A heavier mass is only rough, and the interpolation's noise can make it far too light.", "These masses can depend strongly on the U, and with the same U two codes differed by a quarter in one of our tests. Real carriers in such a crystal may hop as small polarons, which are left out.", "Coordinates of k are in the reciprocal axes of the conventional cell.", "The remaining notes are on the crystal's structure and ground state.", "The crystal's structure is within 0.1 Å of space group P-31c.", "In our tests on five chlorides and bromides, the gap in r²SCAN with a U was up to 1.5 eV too narrow.", "r²SCAN+U+rVV10 can choose the wrong magnetic order, or give one to a crystal that really has none.", "With a U, an order of the d orbitals can distort a crystal far more than it really does."], "caution": "Some of these results are doubtful; see the notes after them.", "values": {"electron_mass_mₑ": 11, "electron_masses_by_direction_mₑ": {"along b": 7.8, "along a": 12, "along c": 16}, "electron_density_of_states_mass_mₑ": 4.3, "effective_density_of_conduction_states_at_300_K_per_cm3": 2.3e+20, "conduction_bottom_at": "zone-boundary point k = (0, 1, 0)", "distance_to_the_next_conduction_band_of_its_spin_eV": 0.0, "distance_to_the_conduction_bottom_of_the_other_spin_eV": 0.63, "hole_mass_mₑ": 10, "hole_masses_by_direction_mₑ": {"along b": 5.1, "at 10° from a": 13, "at 10° from the normal to the ab plane": "over 50"}, "hole_density_of_states_mass_mₑ": 7.7, "effective_density_of_valence_states_at_300_K_per_cm3": 5.3e+20, "valence_top_at": "zone-boundary point k = (0, 1, 0)", "distance_to_the_next_valence_band_of_its_spin_eV": 0.0, "distance_to_the_valence_top_of_the_other_spin_eV": 0.96}, "structure": {"cell": {"a": 6.493, "b": 11.254, "c": 13.61, "beta": 90.1}, "sites": [["Tl", "4a", 0, 0.0005, 0], ["Mn", "4a", 0.0064, 0.3351, 0.75], ["Ti", "4a", 0.002, 0.3328, 0.25], ["Cl", "4a", 0.1247, 0.495, 0.144], ["Cl", "4a", 0.1813, 0.189, 0.1474], ["Cl", "4a", 0.1976, 0.1841, 0.6465], ["Cl", "4a", 0.3086, 0.3148, 0.3529], ["Cl", "4a", 0.3209, 0.3095, 0.856], ["Cl", "4a", 0.3756, 0.0068, 0.853]], "relaxed_in": "r²SCAN+U+rVV10 (U = 1.7 eV on Mn and 1.4 eV on Ti)", "starting_structure": "a calculated one from the Alexandria database"}, "ground_state": {"method": "r²SCAN+U+rVV10", "program": "dft", "energy_above_hull_meV_per_atom": 24, "magnetic_order": "ferromagnetic", "kind_of_order_is_decided_in_this_method": false}, "notes_on_the_results": {"notes": ["Holes, whose edge lies at the zone-boundary point k = (0, 1, 0): 5.07 mₑ along b, 12.6 at 10° from a and 56 at 10° from the normal to the ab plane, with a harmonic mean of 10.2. Their density-of-states mass, that of one band with both spins which would hold as many carriers as all their valleys do, is 7.66 mₑ. At the edge's own wavevector, the next band of its spin lies 0.05 eV lower. Among the states within 0.1 eV of the edge, that vertical distance falls to zero. The other spin's edge lies about 0.96 eV lower.", "The remaining notes are on the crystal's structure and ground state.", "The crystal's relaxation began in space group P-31c with 18 atoms in the primitive cell, and didn't keep that symmetry.", "The magnetic order is undecided, since the lowest states are too close to rank with confidence.", "The gap depends on the order: in r²SCAN+U+rVV10 and on the same k-points, another state, with opposed spins and no net moment, has a gap that is 0.07 eV wider."], "on_the_method": {"known_error": "We have no test on magnets or on bands as narrow as its electrons' and holes', whose masses depend strongly on the functional and the U, and whose real carriers often hop as small polarons."}}, "run_times": {"this_property": ["r²SCAN+U+rVV10 single point with band energies, 5 runs (18 atoms, 108 k-points, spin-polarised): from 24 s (bands at 39 k-points) to 3.3 min (bands at 244 k-points) on 16 vCPUs, summing to 10 min.", "BoltzTraP2, band interpolation and Boltzmann transport (18 atoms, 6 bands, 318 irreducible k-points): 4 s on 4 vCPUs (AMD EPYC).", "Together these used 2.7 vCPU-hours."]}}